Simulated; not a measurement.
{"formula": "CsAgSiO3", "space_group": "C2/m", "property": "effective masses", "method": {"name": "r²SCAN without spin–orbit coupling or phonons, as the bare bands' conductivity masses, averaged over each edge's carriers at 300 K", "program": "The DFT code and BoltzTraP2 26.3.1", "known_error": "In our tests against HSE06 with spin–orbit coupling, r²SCAN's mean masses were 8% off for the electrons of 12 semiconductors and 13% off for the holes of nine, which were mostly too light."}, "notes": ["A carrier's mass is the harmonic mean over directions.", "The distance to the next band is the least at one k-point, among the states within 0.1 eV of the edge.", "Values are capped at 50 mₑ. A heavier mass is only rough, and the interpolation's noise can make it far too light.", "Coordinates of k are in the reciprocal axes of the conventional cell.", "The remaining notes are on the crystal's structure and ground state.", "r²SCAN puts Cu's and Ag's filled d levels too high, so such a compound's gap is typically 0.8 to 1.5 eV too narrow, and can close."], "structure": {"cell": {"a": 12.446, "b": 6.106, "c": 7.696, "beta": 117.65}, "sites": [["Cs", "4i", 0.1824, 0, 0.6709], ["Ag", "4g", 0, 0.2513, 0], ["Si", "4i", 0.4666, 0, 0.6236], ["O", "4i", 0.3972, 0, 0.3752], ["O", "8j", 0.061, 0.2749, 0.2978]], "relaxed_in": "r²SCAN", "starting_structure": "a calculated one from the Alexandria database"}, "values": {"electron_mass_mₑ": 0.76, "electron_masses_by_direction_mₑ": {"at 11° from the normal to the ab plane": 0.52, "along b": 0.85, "at 11° from a": 1.1}, "electron_density_of_states_mass_mₑ": 0.78, "effective_density_of_conduction_states_at_300_K_per_cm3": 1.7e+19, "conduction_bottom_at": "Γ", "distance_to_the_next_conduction_band_eV": 1.39, "hole_mass_mₑ": 1.4, "hole_masses_by_direction_mₑ": {"along b": 0.47, "at 20° from the normal to the ab plane": 14, "at 20° from a": "over 50"}, "hole_density_of_states_mass_mₑ": 5.5, "effective_density_of_valence_states_at_300_K_per_cm3": 3.3e+20, "valence_top_at": "zone-boundary point k = (1, 0, −0.5)", "distance_to_the_next_valence_band_eV": 0.71}, "ground_state": {"method": "r²SCAN", "program": "dft", "energy_above_hull_meV_per_atom": 85, "magnetic_order": "none"}, "notes_on_the_results": {"notes": ["The valence band comes within 0.02 eV of its top at Γ too.", "Holes, whose edge lies at the zone-boundary point k = (1, 0, −0.5): 0.47 mₑ along b, 13.9 at 20° from the normal to the ab plane and 370 at 20° from a, with a harmonic mean of 1.36. Their band comes within 0.02 eV of that edge at Γ, where the gap counts as direct. Their density-of-states mass, with all bands and valleys, is 5.55 mₑ. At the edge's own wavevector, the next band lies 0.85 eV lower. Among the states within 0.1 eV of the edge, that vertical distance falls to about 0.71 eV."]}, "run_times": {"this_property": ["r²SCAN single point with band energies (12 atoms, 36 k-points, bands at 60 k-points): 9 s on 4 vCPUs (AMD EPYC).", "r²SCAN single point with band energies, 4 runs (12 atoms, 36 k-points): from 7 s (bands at 254 k-points) to 9 s (bands at 244 k-points) on 16 vCPUs, summing to 31 s.", "BoltzTraP2, band interpolation and Boltzmann transport (12 atoms, 2 bands, 526 irreducible k-points): 4 s on 4 vCPUs (AMD EPYC).", "Together these used 9.1 vCPU-minutes."]}}